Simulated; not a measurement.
{"formula": "CoIr5Ga6", "space_group": "Cmmm", "property": "Mössbauer parameters", "of": {"nucleus": "193Ir"}, "method": {"name": "r²SCAN", "program": "dft", "known_error": "These runs use the DFT code's usual PAW data, as the ground state did."}, "notes": ["The hyperfine field rests on the calculated magnetic order, leaves out its orbital and dipolar parts, which can be as large, and isn't given as a value. It has hardly been tested at this nucleus, and may be several times off.", "Spin–orbit coupling is left out, which can move the gradients at and beside Ir. In our tests it moved some heavy elements' by next to nothing, and Bi's in Bi₂Se₃ by over half.", "The gradients are those of the magnetic state, whose order, uneven filling of the orbitals or slight distortion can give a site a gradient or an asymmetry that the structure's symmetry forbids.", "The remaining notes are on the crystal's structure and ground state.", "r²SCAN puts the magnetic metals Cr, Fe and Co too low in energy beside many of their compounds, so one that has been made can seem unstable, most of all where that element is among its competing phases.", "r²SCAN can give a metal moments that are too large, or that the real one lacks, and can choose the wrong order."], "caution": "Some of these results are doubtful; see the notes after them.", "structure": {"cell": {"a": 4.265, "b": 12.803, "c": 5.97}, "sites": [["Co", "2a", 0, 0, 0], ["Ir", "2d", 0, 0, 0.5], ["Ir", "4i", 0, 0.3338, 0], ["Ir", "4j", 0, 0.3321, 0.5], ["Ga", "4l", 0, 0.5, 0.2411], ["Ga", "8n", 0, 0.163, 0.2445]], "relaxed_in": "r²SCAN", "starting_structure": "a calculated one from the Alexandria database"}, "values": {"sites": {"Ir1": {"isomer_shift_mm_per_s": -0.88, "quadrupole_splitting_mm_per_s": -0.68, "Vzz_1e21_V_per_m2": -4.4, "asymmetry": 0.14, "Vzz_axis": "along c", "contact_hyperfine_field_T": null}, "Ir2": {"isomer_shift_mm_per_s": -0.79, "quadrupole_splitting_mm_per_s": 0.23, "Vzz_1e21_V_per_m2": 1.52, "asymmetry": 0.1, "Vzz_axis": "along c", "contact_hyperfine_field_T": null}, "Ir3": {"isomer_shift_mm_per_s": -1.33, "quadrupole_splitting_mm_per_s": -0.29, "Vzz_1e21_V_per_m2": -1.86, "asymmetry": 0.11, "Vzz_axis": "along c", "contact_hyperfine_field_T": null}}, "mean_isomer_shift_mm_per_s": -1.02}, "ground_state": {"method": "r²SCAN", "program": "dft", "energy_above_hull_meV_per_atom": 25, "magnetic_order": "ferromagnetic", "kind_of_order_is_decided_in_this_method": false}, "notes_on_the_results": {"notes": ["The parameters are for atoms at rest. Velocities are for the γ ray of 73 keV. The splitting has the sign of eQVzz, for the ground level's tabulated quadrupole moment Q of +751 mb (Stone, IAEA, INDC(NDS)-0833, 2021). A site's number counts its element's sites in the structure's order.", "At Ir1, a coarser mesh of k-points changes the quadrupole splitting by 0.05 mm/s.", "At Ir1 the calculation gives a contact hyperfine field of +2.8 T, counted as positive along the crystal's net spin moment.", "At Ir2 the calculation gives a contact hyperfine field of +10.8 T, counted as positive along the crystal's net spin moment.", "At Ir3 the calculation gives a contact hyperfine field of +5.1 T, counted as positive along the crystal's net spin moment.", "By Löwdin's projections in the DFT code, Ir1's d orbitals hold 8.16 electrons, and dxy + dx²−y² − (dxz + dyz)/2 − dz² is −0.01, with z along the axis of Vzz; Ir2's d orbitals hold 8.16 electrons, and dxy + dx²−y² − (dxz + dyz)/2 − dz² is +0.02, with z along the axis of Vzz; Ir3's d orbitals hold 8.12 electrons, and dxy + dx²−y² − (dxz + dyz)/2 − dz² is 0.00, with z along the axis of Vzz. These counts move charge from anions to cations, so they compare only between sites with like neighbours, and to about 0.03 electron. A positive imbalance makes Vzz more positive, but uneven p orbitals, which aren't counted, often outweigh it.", "The isomer shift is against Ir metal, from the density at the nucleus by a straight line that is fitted to the measured shifts of 7 sites. So few sites make the known error itself unsure, and five of them are complex ions, which we calculated in salts of our own choice.", "The remaining notes are on the crystal's structure and ground state.", "The magnetic order is undecided, since the lowest states are too close to rank with confidence."]}, "run_times": {"this_property": ["r²SCAN single point with electric field gradients (12 atoms, 1,152 k-points, spin-polarised): 2.8 min on 16 vCPUs (Intel Xeon).", "r²SCAN single point with electric field gradients on a coarser k-mesh as a check (12 atoms, 540 k-points, spin-polarised): 2.2 min on 4 vCPUs (Intel Xeon).", "r²SCAN single point (12 atoms, 560 k-points, spin-polarised): 52 s on 16 vCPUs (AMD EPYC).", "Together these used 68 vCPU-minutes."]}}